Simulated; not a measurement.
{"material": "amorphous Nd₀.₆Hf₀.₄O₁.₇ on GaN", "family": "amorphous insulators on GaN and silicon carbide", "design": {"channel": "GaN", "host": "Nd", "guest": "Hf", "share": 0.4, "nitrogen": 0}, "what": "one cell of amorphous Nd₀.₆Hf₀.₄O₁.₇", "formula": "Hf15Nd22O63", "method": "Quenched from the melt with the learned potential PET-MAD, which also gave the vibrations, and relaxed with its cell in r²SCAN (our DFT code). The gap with vibrations is from one snapshot, so its difference from the gap at rest is noisy. A gap is at Γ. It passes over one filled level for every 20 anions, and up to as many empty ones that are spread over fewer than ten atoms. The optical permittivity is from r²SCAN in VASP.", "check_against_measurements": {"summary": "Barriers for holes were compared with 18 photoemission values from three groups, mostly of simple oxides on GaN. A change of insulator within one group's values was 0.63 eV off, against 1.03 eV for predicting no change, but among the metal oxides alone it was hardly better than predicting no change. Barriers for electrons failed the same check (1.6 eV off, no better than no change), and oxynitrides, the interface's own dipole and the other properties are unchecked.", "properties": {"barrier for holes": {"bar": "missed, with an error in a change of 0.63 eV, where 0.5 was allowed and predicting no change gives 1.03", "least_change_taken_as_resolved": "0.65 eV"}}, "failed": {"barrier for electrons": "an error in a change of 1.63 eV, against a bar of 0.50 and 1.60 for predicting no change"}}, "known_limit": "Against 12 measured cases on GaN and SiC, ten of this method's conduction edges were within about 0.8 eV, as often high as low. MgO's was about 3 eV too low, and that of an oxide of Al and Ti 1.5 eV too high. So a change in the barrier for electrons between insulators was no better than predicting none. Where our DFT code holds a lanthanide's 4f shell in the core, it uses pslibrary's PAW files with an added f projector. That projector was set by agreement with VASP, so a repeat in VASP isn't wholly independent.", "caveats": ["The learned potential treated Nd as La. DFT has Nd with its 4f shell in the core, so the edges leave out any 4f levels.", "By our own rule, a cell is partly crystallised if its cations' strongest Bragg peak is over half a perfect crystal's. Glassy ones have 0.15 to 0.4 of it, and some lie between.", "The hybrid's gaps of these glasses can miss those of real films by about 2 eV either way. Silica's is 9.9 eV against a measured 8.9 (Afanas'ev and Stesmans, 2000), and MgO's barriers on GaN are 2.3 eV for holes and 0.1 for electrons, against a measured 1.2 and 2.8 (Supardan and colleagues, 2019)."], "quench_ps": 13.8, "partly_crystallised": false, "density_g_cm3": 7.719, "optical_permittivity_zz": 4.152, "gap_ev": {"r2scan": 4.126, "hse06": 5.125, "dielectric_dependent_pbe0": 5.788, "dielectric_dependent_pbe0_with_vibrations": 5.892}, "cations": {"Hf": {"anions_around": 6.133, "median_bond_angstrom": 2.086}, "Nd": {"anions_around": 7.045, "median_bond_angstrom": 2.443}}, "largest_force_left_ev_angstrom": 0.032, "structure_from_learned_potential": {"lattice_angstrom": [[11.526, 0.0, 0.0], [0.0, 11.526, 0.0], [0.0, 0.0, 11.526]], "sites_fractional": [["Hf", 0.6465, 0.4624, 0.384], ["Hf", 0.6335, 0.9531, 0.6242], ["Hf", 0.4238, 0.4124, 0.1774], ["Nd", 0.9592, 0.4585, 0.8666], ["Nd", 0.197, 0.6022, 0.6694], ["O", 0.6529, 0.7738, 0.6271], ["O", 0.695, 0.1047, 0.6913], ["Hf", 0.1811, 0.1222, 0.8178], ["O", 0.711, 0.9174, 0.8454], ["O", 0.9226, 0.7987, 0.4032], ["O", 0.7857, 0.1507, 0.2884], ["O", 0.518, 0.0046, 0.9745], ["O", 0.4826, 0.9572, 0.7223], ["Hf", 0.0501, 0.2845, 0.6602], ["O", 0.8666, 0.6882, 0.6028], ["O", 0.791, 0.0591, 0.0244], ["O", 0.3288, 0.7614, 0.4213], ["O", 0.598, 0.7568, 0.0164], ["Nd", 0.7117, 0.2208, 0.1162], ["O", 0.3286, 0.1795, 0.9033], ["Nd", 0.3883, 0.1077, 0.1094], ["O", 0.6083, 0.0083, 0.1887], ["Hf", 0.8931, 0.4592, 0.1765], ["O", 0.5162, 0.2823, 0.1103], ["Nd", 0.9849, 0.9405, 0.5676], ["O", 0.0182, 0.8752, 0.9811], ["Nd", 0.3953, 0.8475, 0.8895], ["Nd", 0.9578, 0.7169, 0.0801], ["O", 0.9887, 0.5547, 0.2883], ["O", 0.225, 0.7393, 0.896], ["O", 0.2083, 0.5029, 0.8539], ["O", 0.5829, 0.4215, 0.5447], ["O", 0.1838, 0.1111, 0.1619], ["O", 0.8869, 0.2824, 0.7343], ["O", 0.6565, 0.2748, 0.8919], ["Nd", 0.0886, 0.2637, 0.0628], ["Nd", 0.5243, 0.1348, 0.8198], ["O", 0.8732, 0.3417, 0.0411], ["O", 0.5396, 0.6126, 0.4426], ["O", 0.7898, 0.3584, 0.4817], ["Nd", 0.6985, 0.3246, 0.6814], ["O", 0.087, 0.2859, 0.8607], ["O", 0.3739, 0.7266, 0.6948], ["O", 0.7624, 0.5932, 0.4026], ["O", 0.3115, 0.5511, 0.2511], ["Hf", 0.4242, 0.6568, 0.3279], ["Hf", 0.89, 0.2513, 0.3817], ["Nd", 0.1231, 0.7603, 0.3507], ["O", 0.418, 0.4911, 0.0196], ["O", 0.7555, 0.3839, 0.2583], ["Nd", 0.1641, 0.4244, 0.3445], ["O", 0.7637, 0.5263, 0.8164], ["O", 0.5242, 0.4655, 0.7904], ["Hf", 0.6724, 0.9291, 0.0142], ["O", 0.6786, 0.8105, 0.3227], ["O", 0.4865, 0.3764, 0.3487], ["O", 0.528, 0.9529, 0.4862], ["O", 0.2653, 0.3425, 0.1597], ["O", 0.2214, 0.2434, 0.6876], ["Nd", 0.1764, 0.104, 0.3624], ["Nd", 0.3267, 0.8905, 0.5874], ["Nd", 0.801, 0.7344, 0.784], ["O", 0.474, 0.243, 0.6511], ["O", 0.1223, 0.7891, 0.6524], ["O", 0.7839, 0.5885, 0.1113], ["O", 0.1458, 0.7539, 0.1471], ["Hf", 0.4179, 0.3355, 0.5176], ["Nd", 0.9365, 0.5288, 0.5016], ["Nd", 0.3412, 0.3718, 0.8128], ["Nd", 0.8441, 0.9616, 0.2842], ["O", 0.9676, 0.0997, 0.4241], ["O", 0.3756, 0.0213, 0.2956], ["O", 0.7752, 0.9342, 0.5156], ["O", 0.2809, 0.2738, 0.4281], ["O", 0.9949, 0.3154, 0.2532], ["O", 0.0354, 0.5082, 0.0608], ["O", 0.5637, 0.5539, 0.2202], ["O", 0.4831, 0.7799, 0.2236], ["O", 0.0381, 0.1051, 0.6993], ["Nd", 0.8686, 0.082, 0.8334], ["Hf", 0.657, 0.7053, 0.1718], ["Hf", 0.1331, 0.9516, 0.0876], ["Nd", 0.5203, 0.6021, 0.6433], ["O", 0.7861, 0.8291, 0.1205], ["O", 0.9858, 0.6766, 0.8646], ["O", 0.0374, 0.4626, 0.6771], ["O", 0.1348, 0.583, 0.4709], ["O", 0.2984, 0.9369, 0.0421], ["O", 0.2272, 0.9544, 0.7872], ["Hf", 0.0886, 0.8239, 0.8236], ["Hf", 0.7623, 0.7559, 0.4752], ["O", 0.3492, 0.4673, 0.6036], ["Hf", 0.5189, 0.9298, 0.3119], ["O", 0.0299, 0.3204, 0.4875], ["Nd", 0.6246, 0.4682, 0.9543], ["Nd", 0.2302, 0.5901, 0.0335], ["O", 0.0842, 0.0819, 0.9604], ["O", 0.1663, 0.9401, 0.4674], ["O", 0.0413, 0.9395, 0.2363], ["O", 0.9338, 0.8978, 0.7591]]}, "structure_after_r2scan": {"lattice_angstrom": [[11.212, -0.057, -0.073], [-0.057, 11.51, -0.079], [-0.073, -0.079, 11.435]], "sites_fractional": [["Hf", 0.6547, 0.4665, 0.3808], ["Hf", 0.6351, 0.9499, 0.631], ["Hf", 0.4184, 0.4139, 0.1746], ["Nd", 0.9651, 0.4591, 0.8655], ["Nd", 0.1955, 0.6026, 0.6772], ["O", 0.6477, 0.7715, 0.6343], ["O", 0.6944, 0.1071, 0.6976], ["Hf", 0.1834, 0.127, 0.8181], ["O", 0.7075, 0.9092, 0.8401], ["O", 0.9283, 0.7905, 0.4106], ["O", 0.7888, 0.1453, 0.2812], ["O", 0.5181, 0.0078, 0.9724], ["O", 0.4775, 0.9595, 0.7221], ["Hf", 0.0496, 0.2868, 0.6582], ["O", 0.8489, 0.6654, 0.6], ["O", 0.7879, 0.0651, 0.013], ["O", 0.3384, 0.7469, 0.4311], ["O", 0.5885, 0.7567, 0.0128], ["Nd", 0.7128, 0.2216, 0.1128], ["O", 0.3351, 0.1855, 0.9077], ["Nd", 0.3939, 0.0993, 0.1134], ["O", 0.5978, 0.9999, 0.1883], ["Hf", 0.8948, 0.4628, 0.1751], ["O", 0.5141, 0.2753, 0.1409], ["Nd", 0.9882, 0.9367, 0.5627], ["O", 0.0122, 0.8797, 0.9754], ["Nd", 0.3993, 0.8481, 0.8864], ["Nd", 0.9558, 0.7174, 0.0684], ["O", 0.0036, 0.5515, 0.2869], ["O", 0.2255, 0.7395, 0.8954], ["O", 0.2041, 0.5031, 0.8556], ["O", 0.5824, 0.4202, 0.5403], ["O", 0.1865, 0.1131, 0.1597], ["O", 0.8848, 0.2814, 0.7368], ["O", 0.6419, 0.285, 0.9017], ["Nd", 0.0866, 0.2616, 0.0634], ["Nd", 0.5225, 0.1345, 0.8203], ["O", 0.8723, 0.343, 0.0392], ["O", 0.5757, 0.6312, 0.4473], ["O", 0.7934, 0.3656, 0.4772], ["Nd", 0.6932, 0.3369, 0.6944], ["O", 0.0883, 0.2871, 0.8618], ["O", 0.3756, 0.7251, 0.7033], ["O", 0.7787, 0.5903, 0.3746], ["O", 0.2986, 0.564, 0.2383], ["Hf", 0.4291, 0.6369, 0.3371], ["Hf", 0.8912, 0.2501, 0.3792], ["Nd", 0.1274, 0.7506, 0.3501], ["O", 0.4183, 0.4831, 0.0148], ["O", 0.7528, 0.3791, 0.2517], ["Nd", 0.1699, 0.4224, 0.342], ["O", 0.7678, 0.523, 0.8178], ["O", 0.5304, 0.4788, 0.7915], ["Hf", 0.674, 0.9299, 0.011], ["O", 0.6819, 0.8128, 0.319], ["O", 0.451, 0.4356, 0.3614], ["O", 0.5241, 0.9474, 0.4896], ["O", 0.2544, 0.3497, 0.1558], ["O", 0.2262, 0.2513, 0.6888], ["Nd", 0.1764, 0.0966, 0.3594], ["Nd", 0.3262, 0.8825, 0.5891], ["Nd", 0.8019, 0.729, 0.779], ["O", 0.4776, 0.258, 0.6668], ["O", 0.1221, 0.7876, 0.6491], ["O", 0.7828, 0.5883, 0.1029], ["O", 0.1398, 0.7571, 0.1446], ["Hf", 0.4115, 0.3409, 0.529], ["Nd", 0.9442, 0.5285, 0.4944], ["Nd", 0.3485, 0.3779, 0.8225], ["Nd", 0.8434, 0.9554, 0.2939], ["O", 0.9672, 0.099, 0.4288], ["O", 0.3665, 0.0117, 0.2962], ["O", 0.7749, 0.9244, 0.5156], ["O", 0.2865, 0.2654, 0.4249], ["O", 0.9978, 0.3147, 0.251], ["O", 0.0342, 0.5152, 0.0571], ["O", 0.5677, 0.549, 0.2138], ["O", 0.4797, 0.7638, 0.2305], ["O", 0.0403, 0.1055, 0.6948], ["Nd", 0.8703, 0.08, 0.8257], ["Hf", 0.6545, 0.7069, 0.1693], ["Hf", 0.1309, 0.9516, 0.0884], ["Nd", 0.5183, 0.6043, 0.6434], ["O", 0.788, 0.8306, 0.119], ["O", 0.9856, 0.6765, 0.8616], ["O", 0.0341, 0.4643, 0.6746], ["O", 0.1445, 0.5801, 0.4732], ["O", 0.2983, 0.9322, 0.0414], ["O", 0.2294, 0.9566, 0.7865], ["Hf", 0.091, 0.8284, 0.8207], ["Hf", 0.7499, 0.7437, 0.4739], ["O", 0.3457, 0.4723, 0.6149], ["Hf", 0.511, 0.9194, 0.3144], ["O", 0.0357, 0.3234, 0.484], ["Nd", 0.6314, 0.4769, 0.961], ["Nd", 0.2292, 0.5947, 0.0348], ["O", 0.0813, 0.0839, 0.9567], ["O", 0.1705, 0.9336, 0.4651], ["O", 0.0408, 0.9432, 0.2397], ["O", 0.9309, 0.8961, 0.751]]}, "run_times": ["r²SCAN and HSE06 on the channel's crystal in our DFT code (4 atoms): 11 s on 16 vCPUs (Intel Xeon).", "melt, quench and vibrations of the glass with PET-MAD, 6 runs (100 atoms): 715 to 1,890 s each on 4 vCPUs (AMD EPYC, Intel Xeon).", "r²SCAN relaxation of the glass in our DFT code, 6 runs (100 atoms): 227 to 576 s each on 16 vCPUs (AMD EPYC, Intel Xeon).", "levels of the glass in our DFT code, once with HSE06 and twice with dielectric-dependent PBE0, 6 runs (100 atoms): 357 to 734 s each on 16 vCPUs (AMD EPYC, Intel Xeon).", "melt and quench of the insulator on the channel with PET-MAD, 10 runs (277 atoms): 622 to 1,623 s each on 16 vCPUs (AMD EPYC, Intel Xeon).", "r²SCAN relaxation of the stack in our DFT code, 10 runs (367 atoms): 626 to 1,255 s each on 16 vCPUs (AMD EPYC, Intel Xeon)."]}